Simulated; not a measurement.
{"formula": "Cu2C5NH4SCl", "space_group": "Pc", "property": "large polarons", "method": {"name": "r²SCAN, by Fröhlich's model and Feynman's solution of it, from the band masses, the Born charges and the vibrations at Γ", "program": "dft", "known_error": "In our tests on six simple semiconductors and halides, the electrons' coupling lay within 20% of the value that follows from measurements in five (listed by Devreese, arXiv:cond-mat/0004497) and was half of it in CuCl (whose measured phonon we took from memory), and holes, edges of d or f bands and compounds of Pb, Bi or Po weren't tested."}, "notes": ["Masses are in electron masses, at the polar phonons' energy from each band edge, and α is the Fröhlich coupling. The model leaves out short-range forces, which can trap a carrier whatever its α.", "Here k is in the reciprocal vectors of the cell that is given.", "The remaining notes are on the crystal's structure and ground state.", "r²SCAN binds monovalent Cu in halides too weakly against divalent Cu and the metal, by 0.3 to 0.5 eV for each Cu atom in our tests against measurement. So it makes the real CuCl, CuBr and CuI unstable, and halides with less Cu too stable.", "r²SCAN puts Cu's and Ag's filled d levels too high, so such a compound's gap is typically 0.6 to 1.1 eV too narrow, and can close."], "caution": "Some of these results are doubtful; see the notes after them.", "values": {"electron_frohlich_coupling": null, "electron_polaron_binding_meV": null, "electron_polaron_mass_m_e": null, "hole_frohlich_coupling": null, "hole_polaron_binding_meV": null, "hole_polaron_mass_m_e": null, "mean_longitudinal_polar_phonon_meV": null}, "structure": {"cell": {"a": 3.882, "b": 7.864, "c": 11.383, "beta": 93.38}, "sites": [["N", "2a", 0, 0.2399, 0], ["H", "2a", 0.1807, 0.3729, 0.3918], ["H", "2a", 0.217, 0.3178, 0.8479], ["H", "2a", 0.7166, 0.4919, 0.2127], ["H", "2a", 0.7776, 0.1915, 0.1576], ["Cu", "2a", 0.0265, 0.0065, 0.468], ["Cu", "2a", 0.4407, 0.1248, 0.6734], ["C", "2a", 0.0864, 0.466, 0.4523], ["C", "2a", 0.1075, 0.3621, 0.9281], ["C", "2a", 0.83, 0.4592, 0.131], ["C", "2a", 0.8628, 0.2908, 0.1001], ["C", "2a", 0.9465, 0.4146, 0.5568], ["S", "2a", 0.9274, 0.199, 0.6001], ["Cl", "2a", 0.4499, 0.0492, 0.3305]], "relaxed_in": "r²SCAN", "starting_structure": "a measured one from the Crystallography Open Database"}, "ground_state": {"method": "r²SCAN", "program": "dft", "energy_above_hull_meV_per_atom": 238, "magnetic_order": "none"}, "notes_on_the_results": {"notes": ["A polar vibration is so soft that the coupling depends on small errors in the forces. The lowest polar one lies at 35 cm⁻¹, and its kinetic energy is 70% Cu and 14% C. Adding (2.5 meV)² to the square of each vibration's energy changes the coupling by more than our limit of 8%.", "ε∞ is 4.22 and ε₀ is 5.69, and 1/ε∞ − 1/ε₀, as a mean over directions, is 0.0615. The longitudinal polar modes that screen most lie between 6 and 34 meV. One mean stands for them only roughly. Of all this, only ε∞ counts as a value.", "Electrons, at the zone-boundary point k = (0.5, 0.5, 0): the conductivity mass is 2.1, and α uses ⟨√m⟩² = 2.1. Summed over the polar modes, α is 2.97, and with a mean phonon of 15 meV the length √(ħ/2mω) is 10.8 Å. The polaron is bound by 47.7 meV, and its mass is 3.8. None of these numbers for the electrons counts as a value, since they rest on that soft vibration.", "Holes, at a point near k = (0, 0.28, 0): the conductivity mass is 1.1, and α uses ⟨√m⟩² = 1.7. Summed over the polar modes, α is 2.32, and with a mean phonon of 16 meV the length √(ħ/2mω) is 11.9 Å. The polaron is bound by 38.5 meV, and its mass is 2.4. With the band's anisotropy, the coupling is taken to add to the polaron's mass as α = 3.41 would in a round band. By direction and band, the masses run from about 0.50 to 9.8 or more, so one mass stands for them only roughly. None of these numbers for the holes counts as a value, since they rest on that soft vibration."]}, "run_times": {"this_property": ["r²SCAN DFPT Γ-point phonons, permittivity and Born charges with their ground state (28 atoms, 48 k-points, further k-points of its own for the field's response): 3.1 min on 16 vCPUs (Intel Xeon).", "r²SCAN single point with band energies, 2 runs (28 atoms, 24 k-points): 40 s (bands at 105 k-points) and 60 s (bands at 196 k-points) on 16 vCPUs (Intel Xeon).", "Together these used 77 vCPU-minutes."]}}